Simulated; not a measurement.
{"formula": "Na2InO2F", "space_group": "Pmmn", "property": "relaxed structure and formation energy", "method": {"name": "r²SCAN", "program": "dft", "known_error": "On oxides and halides in our tests, it missed measured formation enthalpies by 0.07 eV per atom and volumes by 1% on average. Its competing phases and elements may have used any of our builds. Put on one zero, their energies agreed within 0.13 meV per atom in nine of ten, but about one magnetic run in fifty ended in another state."}, "notes": ["A learned potential took the relaxation's first steps, and DFT finished it. No distortion of lower symmetry was looked for, except any that an order of spins or orbitals brings, so the crystal may be unstable against one.", "The hull is built from a list of measured and predicted phases of these elements, in the same method. Most of those were relaxed by a learned potential and then loosely by DFT, which in a few left the potential's cell as it was.", "A label such as Na1 counts that element's sites, in the structure's order.", "The formation energy is relative to bcc Na, tetragonal In, O₂ molecules and F₂ molecules.", "Our list of phases has no other structure of this formula, so none was compared.", "The gap in r²SCAN is typically 20 to 30% too narrow, by our tests."], "values": {"formation_energy_eV_per_atom": -2.211, "energy_above_hull_meV_per_atom": 27, "cohesive_energy_eV_per_atom": 4.06, "band_gap_eV": 2.73, "gap_is_direct": true, "least_direct_gap_eV": 2.73, "density_g_per_cm3": 4.79, "volume_Å3_per_atom": 12.23, "magnetic_order": "none", "dimensions_of_bonding": 3, "is_polar": false, "nearest_neighbours_Å": {"In–O": 2.12, "Na–F": 2.27}, "neighbours": {"Na1": "4 F at 2.29 Å and 2 O at 2.44 Å [NaF₄O₂ octahedron, angles 82 to 94°]", "Na2": "2 F at 2.27 Å and 4 O (2 at 2.31 and 2 at 2.55 Å) [NaF₂O₄ octahedron, uneven bonds, angles 78 to 96°]", "In": "6 O (2 at 2.12, 2 at 2.23 and 2 at 2.31 Å) [InO₆ octahedron, angles 85 to 99°]", "O1": "4 In (2 at 2.23 and 2 at 2.31 Å) and 2 Na at 2.55 Å", "O2": "2 In at 2.12 Å and 4 Na (2 at 2.31 and 2 at 2.44 Å)", "F": "6 Na (2 at 2.27 and 4 at 2.29 Å)"}, "shortest_distances_of_other_pairs_Å": {"Na–Na": 3.19, "In–In": 3.22, "Na–In": 3.22}, "lowest_mixture_of_other_formulas": [{"formula": "NaInO2", "space_group": "R-3m", "share_of_atoms": 0.667, "formation_energy_eV_per_atom": -1.88, "structure_is_from": "the Materials Project"}, {"formula": "NaF", "space_group": "Fm-3m", "share_of_atoms": 0.333, "formation_energy_eV_per_atom": -2.951, "structure_is_from": "the Materials Project"}], "energy_above_that_mixture_meV_per_atom": 27}, "structure": {"origin_choice": 2, "cell": {"a": 3.217, "b": 4.574, "c": 9.973}, "sites": [["Na", "2a", 0.25, 0.25, 0.085], ["Na", "2a", 0.25, 0.25, 0.7603], ["In", "2a", 0.25, 0.25, 0.4078], ["O", "2b", 0.25, 0.75, 0.4376], ["O", "2b", 0.25, 0.75, 0.731], ["F", "2b", 0.25, 0.75, 0.079]], "relaxed_in": "r²SCAN", "before_relaxation": {"source": "a calculated one, made by putting other elements into a structure from the Materials Project or the Crystallography Open Database and relaxing it with the learned potential PET-OMat", "space_group": "Pmmn", "origin_choice": 2, "cell": {"a": 3.259, "b": 4.666, "c": 10.161}, "sites": [["Na", "2a", 0.25, 0.25, 0.0858], ["Na", "2a", 0.25, 0.25, 0.7588], ["In", "2a", 0.25, 0.25, 0.4085], ["O", "2b", 0.25, 0.75, 0.4385], ["O", "2b", 0.25, 0.75, 0.73], ["F", "2b", 0.25, 0.75, 0.0794]]}}, "notes_on_the_results": {"notes": ["Through its 2 O and 4 F, Na1 shares edges with 11 Na and 1 In, and corners with 4 Na (Na–F–Na 177 to 179°) and 2 In. Through its 4 O and 2 F, Na2 shares edges with 7 Na and 5 In, and corners with 4 Na (Na–F/O–Na 165 to 179°) and 2 In. Through its 6 O, In shares edges with 6 Na and 6 In, and corners with 4 Na and 2 In (In–O–In 165°).", "No moments survive from a start with parallel spins.", "The band gap is direct, at Γ. The valence bands are as high at the zone-boundary point k = (0, 0, 0.5), to within 0.01 eV. Here k is in the reciprocal axes of the conventional cell."]}, "run_times": {"relaxation_and_ground_state": ["r²SCAN single point, 2 runs (12 atoms): 10 s (270 k-points) and 11 s (64 k-points, spin-polarised) on 4 vCPUs (Intel Xeon).", "r²SCAN relaxation (12 atoms, 64 k-points, 5 steps): 14 s on 4 vCPUs (Intel Xeon).", "r²SCAN single point with band energies, 2 runs (12 atoms, 64 k-points): 7 s (bands at 15 k-points) and 21 s (bands at 99 k-points) on 4 vCPUs (Intel Xeon).", "Together these used 4.2 vCPU-minutes."]}}